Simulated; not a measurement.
{"formula": "K4U3ZrS8", "space_group": "R-3m", "property": "magnetic ground state among collinear orders", "method": {"name": "r²SCAN+rVV10", "program": "dft", "known_error": "On compounds of Ce, Yb and the actinides in our tests, it told rightly whether a magnet has a net moment or is an antiferromagnet in 29 of 41, and gave moments to 30 of 43 that have no magnetic order. Its competing phases and elements may have used any of our builds. Put on one zero, their energies agreed within 0.13 meV per atom in nine of ten, but about one magnetic run in fifty ended in another state."}, "notes": ["The moments are spins alone, and a site's is that within a sphere whose radius is about 0.4 of its atom's shortest bond.", "The values with spin–orbit coupling rest on a further run, with no atom moved and the spins started along c. All the others leave it out. A small change in an actinide's spin doesn't show that the coupling matters little.", "A partly filled 5f shell has several states in r²SCAN, and a calculation can end in one that is up to 0.1 eV per atom above the lowest, with another gap and another ranking of the magnetic orders. In our tests, r²SCAN's volumes for metals with moments on uranium ran from 4% too small to 7% too large.", "The moments on uranium are the spins alone, without the orbital moment, which opposes the spin and is usually as large or larger. The real moments on uranium, and their order, may be quite different, and in many such metals they vanish.", "DFT can miss strong correlation in the 5f bands of uranium, so the real states at the Fermi level may be quite different.", "r²SCAN+rVV10 can give a metal moments that are too large, or that the real one lacks, and can choose the wrong order."], "caution": "Some of these results are doubtful; see the notes after them.", "values": {"magnetic_order": "antiferromagnetic", "kind_of_order_is_decided_in_this_method": false, "net_moment_μB_per_formula_unit": 0.0, "site_moments_μB": {"U": [2.48, -2.48], "Zr": [0.47, -0.47]}, "with_spin_orbit": {"sizes_of_spin_moments_μB": {"U": 2.33, "Zr": 0.54}}, "without_it_on_the_same_k_points": {"sizes_of_spin_moments_μB": {"U": 2.47, "Zr": 0.42}}, "list_of_orders": [{"order": "the ground state's order (spins opposed in none of the U–U pairs at 3.99 Å and all at 7.73 Å)", "energy_meV_per_magnetic_atom": -1.9}, {"order": "parallel spins", "energy_meV_per_magnetic_atom": 0}, {"order": "spins opposed in 1/3 of the U–U pairs at 3.99 Å and 2/3 at 7.73 Å (0.3 μB on Zr)", "energy_meV_per_magnetic_atom": 9.8}, {"order": "spins opposed in 1/3 of the U–U pairs at 3.99 Å and 5/6 at 7.73 Å (0.3 μB on Zr)", "energy_meV_per_magnetic_atom": 10.7}]}, "structure": {"cell": {"a": 7.972, "c": 22.146}, "sites": [["K", "3a", 0, 0, 0], ["K", "9e", 0.5, 0, 0], ["U", "9d", 0.5, 0, 0.5], ["Zr", "3b", 0, 0, 0.5], ["S", "6c", 0, 0, 0.2388], ["S", "18h", 0.1591, 0.8409, 0.5688]], "relaxed_in": "r²SCAN+rVV10", "starting_structure": "a calculated one from the Alexandria database"}, "ground_state": {"method": "r²SCAN+rVV10", "program": "dft", "energy_above_hull_meV_per_atom": 21}, "notes_on_the_results": {"notes": ["By their coarse meshes of k-points, the list's energies can be several meV off.", "The magnetic order is undecided, since the lowest states are too close to rank with confidence. One of them has a net moment of 9.8 μB per formula unit, and the values are for another. Spins are parallel out to 6.90 Å, and opposed in all of the U–U pairs at 7.73 Å and in all of the U–Zr pairs at 7.73 Å. The spins form alternating (001) layers, 7.4 Å apart.", "This is the lowest state found from 11 collinear starts. The list's distances and energies, per U or Zr atom, are from rougher runs with fewer k-points, on the structure relaxed from parallel spins. With the full k-points, and relaxed only where that promised a gain, this state lies 3.0 meV per U or Zr atom below parallel spins. Relaxing this order promised next to no gain, so its structure is the one to which the parallel start relaxed. The list leaves out further states, from +24 up.", "Spin–orbit coupling takes the ground state's density of states at the Fermi level from 0.28 to 0.48 per eV per atom."]}}